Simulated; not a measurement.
{"formula": "NaY3F10", "space_group": "Fm-3m", "property": "relaxed structure and formation energy", "method": {"name": "r²SCAN", "program": "dft", "known_error": "On oxides and halides in our tests, it missed measured formation enthalpies by 0.07 eV per atom and volumes by 1% on average. Its competing phases and elements may have used any of our builds. Put on one zero, their energies agreed within 0.13 meV per atom in nine of ten, but about one magnetic run in fifty ended in another state."}, "notes": ["A learned potential took the relaxation's first steps, and DFT finished it. No distortion of lower symmetry was looked for, except any that an order of spins or orbitals brings, so the crystal may be unstable against one.", "The hull is built from a list of measured and predicted phases of these elements, in the same method. Most of those were relaxed by a learned potential and then loosely by DFT, which in a few left the potential's cell as it was.", "In our tests the cohesive energies of 22 transition metals missed by 0.4 eV per atom on average, and a compound carries its elements' errors in proportion.", "A label such as F1 counts that element's sites, in the structure's order.", "The formation energy is relative to bcc Na, hcp Y (ferromagnetic in r²SCAN, unlike the real metal; the moments lower that metal by about 40 meV per Y atom) and F₂ molecules.", "The gap of a halide in r²SCAN is typically 25 to 35% too narrow, by our tests."], "structure": {"cell": {"a": 11.485}, "sites": [["Na", "8c", 0.25, 0.25, 0.25], ["Y", "24e", 0.2597, 0, 0], ["F", "32f", 0.386, 0.386, 0.386], ["F", "48h", 0, 0.1662, 0.1662]], "relaxed_in": "r²SCAN", "before_relaxation": {"source": "a guess, made by putting other elements into another crystal's structure, and relaxing or resizing it with learned potentials", "space_group": "Fm-3m", "cell": {"a": 11.491}, "sites": [["Na", "8c", 0.25, 0.25, 0.25], ["Y", "24e", 0.2597, 0, 0], ["F", "32f", 0.3853, 0.3853, 0.3853], ["F", "48h", 0, 0.1661, 0.1661]]}}, "values": {"formation_energy_eV_per_atom": -4.238, "energy_above_hull_meV_per_atom": 44, "cohesive_energy_eV_per_atom": 5.83, "band_gap_eV": 7.25, "gap_is_direct": true, "least_direct_gap_eV": 7.25, "density_g_per_cm3": 4.21, "volume_Å3_per_atom": 13.52, "magnetic_order": "none", "dimensions_of_bonding": 3, "is_polar": false, "nearest_neighbours_Å": {"Y–F": 2.19, "Na–F": 2.71}, "neighbours": {"Na": "16 F (4 at 2.71 and 12 at 3.18 Å)", "Y": "8 F (4 at 2.19 and 4 at 2.35 Å) [YF₈ square antiprism]", "F1": "3 Y at 2.35 Å and 1 Na at 2.71 Å", "F2": "2 Y at 2.19 Å (149° apart) and 2 Na at 3.18 Å"}, "shortest_distances_of_other_pairs_Å": {"Y–Y": 3.9}, "lowest_mixture_of_other_formulas": [{"formula": "YF3", "space_group": "Pnma", "share_of_atoms": 0.571, "formation_energy_eV_per_atom": -4.486, "structure_is_from": "the Materials Project"}, {"formula": "NaYF4", "space_group": "P3", "share_of_atoms": 0.429, "formation_energy_eV_per_atom": -4.011, "structure_is_from": "the Materials Project"}], "energy_above_that_mixture_meV_per_atom": 44}, "notes_on_the_results": {"notes": ["Through its 16 F, Na shares faces with 12 Y, and edges with 6 Na. Through its 8 F, Y shares faces with 4 Na, edges with 4 Y, and corners with 4 Y.", "Learned potentials relaxed some other structures of this formula and put them higher, and DFT didn't calculate them. The nearest is in space group P4_2/mmc, and is estimated to lie about 90 meV per atom higher.", "The relaxed crystal is itself among the listed phases, one built by analogy with a form of KY₃F₁₀.", "No moments survive from a start with parallel spins.", "The band gap is direct, at Γ."]}, "run_times": {"relaxation_and_ground_state": ["The learned potential PET-MAD, first guess at the structure, which DFT may not use (28 atoms): 11 s on 4 vCPUs (Intel Xeon).", "r²SCAN single point (28 atoms, 3×3×3 k-mesh, spin-polarised): 14 s on 4 vCPUs (Intel Xeon).", "r²SCAN relaxation (28 atoms, 3×3×3 k-mesh, 5 steps): 16 s on 4 vCPUs (Intel Xeon).", "r²SCAN relaxation (28 atoms, 5×5×5 k-mesh, 2 steps): 10 s on 16 vCPUs (Intel Xeon).", "r²SCAN single point with band energies (28 atoms, 3×3×3 k-mesh, bands at 22 k-points): 9 s on 16 vCPUs (Intel Xeon).", "r²SCAN single point with band energies (28 atoms, 3×3×3 k-mesh, bands at 2 k-points): 9 s on 4 vCPUs (Intel Xeon).", "Together these used 8.4 vCPU-minutes."]}}